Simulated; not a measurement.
{"formula": "CaScPt2Ga4", "space_group": "Amm2", "property": "orbital make-up of the electronic states", "method": {"name": "r²SCAN, with Löwdin's projections of the states", "program": "our DFT code", "known_error": "In our tests on 61 crystals, our DFT code and VASP agreed within 0.05 eV on a centre and 1 point on a share nine times in ten, but another choice of orbitals often changes a share by 10 to 60% of itself, and typically moves a centre by 0.1 eV, or by 0.3 for an early metal's d and 0.7 for a metal's p."}, "notes": ["Our DFT code projects the states on free atoms' orbitals, made orthogonal by Löwdin's method, and our own script averages over energy, so counts and shares are approximate.", "A shell's centre is the mean energy of the middle 80% of its filled states, over all its element's atoms, and its marks are the means around their 10% and 90% points. Its count includes its share of the bonds, so a formally empty shell has one too.", "Energies are from the Fermi level, and states are counted down to −12 eV, or −17 for Sc 3d, Ga 4s and Ga 4p. A shell may have gaps between its marks, so its centre is a mean and needn't be a level. Weight in a distant band can pull a mark far out, and the centre too.", "Densities of states are of both spins, and are converged to about 5%, except beside narrow peaks and in dips. Those at the Fermi level are averaged over about 0.1 eV, so beside a steep edge they take in its tail.", "The rest of the states lies in shells that aren't named, such as most elements' outer s, or in no orbital, as between the atoms. Most metals' empty p shells aren't projected on, so their neighbours' counts and shares take in part of that weight.", "The empty d shell of Ca is projected on for the shares, and not for the counts.", "The d shells of Ca and Sc are wide enough to take in part of the neighbours' states, so their weight in the filled states and at the Fermi level can be too high.", "These states are calculated without spin–orbit coupling, which would split Pt 5d."], "values": {"filled_shells": {"Sc 3d": {"electrons_per_atom": 1.8, "centre_eV": -2.04, "lower_mark_eV": -6.1, "upper_mark_eV": -0.2}, "Pt 5d": {"electrons_per_atom": 9.0, "centre_eV": -3.73, "lower_mark_eV": -5.3, "upper_mark_eV": -2.1}, "Ga 4s": {"electrons_per_atom": 1.2, "centre_eV": -6.72, "lower_mark_eV": -9.4, "upper_mark_eV": -1.9}, "Ga 4p": {"electrons_per_atom": 2.4, "centre_eV": -3.23, "lower_mark_eV": -7.5, "upper_mark_eV": -0.5}}, "states_at_the_fermi_level_per_eV_per_atom": 0.42, "mean_states_per_eV_per_atom_in_ranges_from_the_fermi_level": {"−1.5 to 0 eV": 0.49, "−0.3 to 0 eV": 0.48, "0 to 0.3 eV": 0.38, "0 to 1.5 eV": 0.32}, "shares_at_the_fermi_level_percent": {"Ga 4p": 40, "Sc 3d": 26, "Pt 5d": 12, "Ca 3d": 10, "Ga 4s": 5, "the rest": 7}, "states_at_the_fermi_level_per_eV_per_atom_of_its_element": {"Ca 3d": 0.34, "Sc 3d": 0.87, "Pt 5d": 0.21, "Ga 4s": 0.04, "Ga 4p": 0.34}}, "structure": {"cell": {"a": 6.671, "b": 4.281, "c": 9.938}, "sites": [["Ca", "2a", 0, 0, 0], ["Sc", "2b", 0.5, 0, 0.1657], ["Pt", "2a", 0, 0, 0.2863], ["Pt", "2b", 0.5, 0, 0.8783], ["Ga", "4c", 0.2027, 0, 0.7123], ["Ga", "4c", 0.3061, 0, 0.4481]], "relaxed_in": "r²SCAN", "starting_structure": "a calculated one from the Open Quantum Materials Database"}, "ground_state": {"method": "r²SCAN", "program": "our DFT code", "energy_above_hull_meV_per_atom": 21, "magnetic_order": "none"}, "notes_on_the_results": {"notes": ["Within 1.5 eV of the Fermi level the density of states, per eV and atom and averaged over about 0.1 eV, is highest (0.60) at −1.05 eV. Within 1.5 eV of the Fermi level it is lowest (0.16) at +1.05 eV."]}, "run_times": {"this_property": ["Our DFT code, r²SCAN single point with density of states, 2 runs (8 atoms, 486 k-points, 2,890-point k-mesh for the density of states): 37 to 44 s each on 16 vCPUs (AMD EPYC).", "Of these, the runs added for the analysis of the shells (methods run: r²SCAN) used 9.9 vCPU-minutes.", "Of these, the runs added for the analysis of the Fermi level (methods run: r²SCAN) used 12 vCPU-minutes.", "A calculation may also rest on runs that weren't added for it."]}}